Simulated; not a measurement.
{"material": "amorphous Fe₇₈B₁₅Zr₇", "nominal_atomic_percent": {"B": 15.0, "Fe": 78.0, "Zr": 7.0}, "how_its_cells_were_made": "The learned potential PET-OMat-S 1.0 cooled 4 melts of about 100 atoms (starting temperature 2500 to 2700 K) at 68 to 74 K/ps, with its pressure corrected to DFT's, to 45% of their starting temperature, and then to 300 K in a few ps. VASP, in r²SCAN at one k-point, with collinear spin from a ferromagnetic start, then relaxed each glass's atoms and volume at 0 K. So fast a quench leaves more disorder than a real glass has, and the composition may really crystallise or unmix.", "cell": "Number 4 of 4. One cell's values scatter about the glass's.", "atoms_in_the_cell": {"B": 16, "Fe": 80, "Zr": 7}, "structure": {"method": "A learned potential's quench, relaxed in r²SCAN by VASP.", "cubic_cell_side_angstrom": 10.617, "positions_angstrom": {"B": [[7.14, 0.14, 7.37], [0.46, 0.17, 1.73], [2.01, 8.98, 3.92], [2.5, 9.18, 9.65], [8.29, 3.78, 4.7], [5.71, 0.6, 0.69], [3.22, 4.37, 8.81], [1.71, 1.29, 5.18], [0.21, 4.41, 7.5], [10.07, 1.37, 8.15], [1.91, 2.38, 0.63], [4.58, 3.63, 1.11], [8.28, 4.9, 1.48], [2.82, 6.52, 7.0], [5.72, 6.28, 2.81], [8.19, 9.45, 6.61]], "Fe": [[4.03, 1.81, 0.02], [8.4, 7.65, 10.04], [8.86, 3.22, 6.64], [4.48, 2.7, 8.24], [2.0, 0.34, 3.28], [9.67, 5.57, 0.02], [7.35, 6.79, 1.53], [3.81, 7.06, 3.41], [10.05, 2.93, 4.17], [9.15, 0.77, 2.43], [8.96, 0.76, 6.42], [2.88, 4.06, 0.09], [6.7, 9.32, 10.58], [9.69, 3.41, 8.96], [1.02, 5.1, 9.3], [4.25, 9.43, 3.98], [9.95, 9.57, 0.45], [8.91, 10.1, 8.69], [8.62, 3.13, 0.41], [5.76, 2.15, 2.19], [6.27, 3.42, 4.24], [3.17, 0.3, 8.6], [2.27, 7.68, 5.39], [0.74, 10.17, 9.08], [4.43, 5.93, 1.21], [0.67, 2.17, 2.29], [2.14, 3.17, 4.42], [7.22, 4.89, 6.1], [4.81, 0.0, 6.93], [9.93, 5.02, 2.62], [6.44, 10.47, 2.81], [0.93, 0.41, 6.95], [7.61, 5.52, 3.68], [7.79, 0.77, 0.49], [9.07, 5.54, 8.09], [4.26, 9.79, 0.02], [2.03, 0.37, 0.45], [0.93, 7.16, 3.53], [10.18, 1.28, 10.46], [0.51, 2.66, 6.34], [6.32, 4.53, 1.68], [7.39, 5.19, 10.13], [5.25, 8.34, 1.8], [9.04, 7.39, 3.66], [8.48, 9.7, 4.32], [10.55, 9.25, 3.0], [9.21, 7.84, 7.8], [5.88, 0.56, 9.1], [5.79, 7.18, 10.12], [8.14, 3.1, 2.69], [4.53, 5.3, 7.43], [4.55, 8.83, 8.62], [5.46, 5.8, 4.86], [6.49, 10.08, 5.42], [4.5, 3.62, 5.79], [6.68, 6.38, 8.0], [2.64, 10.11, 5.63], [6.29, 2.66, 10.46], [7.78, 7.47, 5.83], [10.16, 7.35, 1.48], [5.05, 4.64, 9.85], [3.14, 2.43, 2.27], [0.4, 7.66, 9.63], [8.01, 1.73, 8.68], [3.08, 1.84, 6.5], [6.52, 8.01, 3.81], [8.18, 8.99, 1.95], [4.32, 4.33, 3.24], [6.33, 1.96, 6.56], [4.63, 1.37, 4.38], [0.37, 3.68, 0.48], [4.09, 0.21, 2.08], [0.82, 6.54, 7.43], [2.19, 8.66, 7.61], [7.66, 1.46, 4.43], [6.84, 3.81, 8.22], [2.28, 4.37, 6.99], [6.83, 8.81, 8.07], [2.95, 5.5, 5.07], [10.53, 0.65, 4.53]], "Zr": [[4.81, 7.85, 6.23], [10.31, 5.43, 5.3], [3.12, 6.74, 9.5], [1.89, 5.25, 2.13], [2.24, 8.52, 1.48], [10.54, 8.8, 5.79], [1.64, 2.41, 8.83]]}}, "density": {"method": "The volume that VASP's r²SCAN gave after the learned potential's quench.", "known_error": "Against 31 measured amorphous metals it was 3% high on average, and its root-mean-square error in a change was 9%.", "g_per_cm3": 7.33}}